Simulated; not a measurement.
{"formula": "La2CuFeO6", "space_group": "R-3", "property": "relaxed structure and formation energy", "method": {"name": "r²SCAN+U (U = 2.5 eV on Fe)", "program": "dft", "known_error": "On oxides and halides with a U in our tests, it missed measured formation enthalpies by 0.03 eV per atom and volumes by 1% on average. Its competing phases and elements may have used any of our builds. Put on one zero, their energies agreed within 0.13 meV per atom in nine of ten, but about one magnetic run in fifty ended in another state."}, "notes": ["A learned potential took the relaxation's first steps, and DFT finished it. No distortion of lower symmetry was looked for, except any that an order of spins or orbitals brings, so the crystal may be unstable against one.", "The hull is built from a list of measured and predicted phases of these elements, in the same method. Most of those were relaxed by a learned potential and then loosely by DFT, which in a few left the potential's cell as it was.", "The energies of the metals with a U, and of O₂, F₂ and Cl₂, each have a shift that is fitted to measured formation enthalpies.", "Through its 9 O, La shares faces with 1 Cu and 1 Fe, edges with 6 La, 3 Cu and 3 Fe, and corners with 6 La. Through its 6 O, Cu shares faces with 2 La, edges with 6 La, and corners with 6 Fe. Through its 6 O, Fe shares faces with 2 La, edges with 6 La, and corners with 6 Cu.", "The formation energy is relative to double hcp La, fcc Cu, Fe's fitted energy and O₂'s fitted energy.", "r²SCAN binds monovalent Cu in oxides too weakly against divalent Cu and the metal, by about 0.1 eV for each Cu atom in our test against measurement. So it makes Cu₂O unstable against CuO and Cu, though the real one is stable.", "r²SCAN+U can choose the wrong magnetic order, or give one to a crystal that really has none."], "caution": "Some of these results are doubtful; see the notes after them.", "values": {"formation_energy_eV_per_atom": -2.604, "energy_above_hull_meV_per_atom": 0, "band_gap_eV": 0.64, "gap_is_direct": false, "least_direct_gap_eV": 1.0, "density_g_per_cm3": 6.94, "volume_Å3_per_atom": 11.79, "magnetic_order": "ferrimagnetic", "kind_of_order_is_decided_in_this_method": true, "net_moment_μB_per_formula_unit": 3.0, "dimensions_of_bonding": 3, "is_polar": false, "nearest_neighbours_Å": {"Fe–O": 1.97, "Cu–O": 1.98, "La–O": 2.43}, "neighbours": {"La": "9 O (3 at 2.43, 3 at 2.75 and 3 at 2.76 Å) [3 more O at 3.11 Å]", "Cu": "6 O at 1.98 Å [CuO₆ octahedron]", "Fe": "6 O at 1.97 Å [FeO₆ octahedron]", "O": "1 Fe at 1.97 Å, 1 Cu at 1.98 Å (Fe–O–Cu 160°) and 3 La (1 at 2.43, 1 at 2.75 and 1 at 2.76 Å)"}, "shortest_distances_of_other_pairs_Å": {"La–Cu": 3.32, "La–Fe": 3.33, "La–La": 3.89, "Cu–Fe": 3.89}, "lowest_mixture_of_other_formulas": [{"formula": "LaCuO3", "space_group": "R-3c", "share_of_atoms": 0.5, "formation_energy_eV_per_atom": -2.355, "structure_is_from": "the Materials Project"}, {"formula": "LaFeO3", "space_group": "Pnma", "share_of_atoms": 0.5, "formation_energy_eV_per_atom": -2.848, "structure_is_from": "the Materials Project"}], "energy_above_that_mixture_meV_per_atom": -3}, "structure": {"cell": {"a": 5.543, "c": 13.299}, "sites": [["La", "6c", 0, 0, 0.2495], ["Cu", "3a", 0, 0, 0], ["Fe", "3b", 0, 0, 0.5], ["O", "18f", 0.0015, 0.4397, 0.2499]], "relaxed_in": "r²SCAN+U (U = 2.5 eV on Fe)", "before_relaxation": {"source": "a calculated one, made by putting other elements into a structure from the Materials Project or the Crystallography Open Database and relaxing it with the learned potential PET-OMat", "space_group": "R-3", "cell": {"a": 5.611, "c": 13.343}, "sites": [["La", "6c", 0, 0, 0.249], ["Cu", "3a", 0, 0, 0], ["Fe", "3b", 0, 0, 0.5], ["O", "18f", 0.0026, 0.4322, 0.2496]]}}, "notes_on_the_results": {"notes": ["Another structure of this formula, one built by analogy with a form of Pr₂CuFeO₆, in space group P2_1/c, lies 2 meV per atom below the crystal, which counts as a tie, and has nearly the same volume.", "Occupations of the d shells' natural orbitals, out of 1 for each spin, with U = 2.5 eV on Fe: Fe, majority 1.00 × 3, 0.95 × 2 and minority 0.30 × 2, 0.11 × 3.", "The band gap is indirect, from the zone-boundary point k = (0.5, 0, 0.5) to a point near k = (0, 0.4, 0.8). Both edges of the gap belong to the majority spin. The least direct gap within one spin lies at the zone-boundary point k = (0.5, 0, 0.5). Here k is in the reciprocal axes of the conventional cell.", "The crystal has moments on Cu, which has no U, and in our tests on such compounds the gap in r²SCAN+U was typically a third of HSE06's."]}, "run_times": {"relaxation_and_ground_state": ["r²SCAN+U single point, 3 runs (10 atoms): from 6 s (162 k-points, light settings) to 85 s (80 k-points, spin-polarised) on 4 vCPUs (AMD EPYC), summing to 1.7 min.", "r²SCAN+U relaxation, 6 runs (spin-polarised): from 9 s (10 atoms, 162 k-points, 6 steps) to 3.4 min (40 atoms, 48 k-points, 10 steps) on 16 vCPUs (AMD EPYC), summing to 7.1 min.", "r²SCAN+U single point, 13 runs (spin-polarised): from 6 s (10 atoms, 400 k-points) to 61 s (40 atoms, 84 k-points) on 16 vCPUs (AMD EPYC), summing to 5.7 min.", "r²SCAN+U single point, 5 runs (10 atoms, spin-polarised): from 7 s (98 k-points) to 13 s (7×7×7 k-mesh) on 4 vCPUs (AMD EPYC), summing to 48 s.", "r²SCAN+U single point with band energies, 2 runs (10 atoms, 7×7×7 k-mesh, spin-polarised): 9 s (bands at 174 k-points) and 9 s (bands at 22 k-points) on 16 vCPUs (AMD EPYC).", "Together these used 3.7 vCPU-hours."]}}